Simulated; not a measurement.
{"formula": "CaFe2Cl6", "space_group": "C2/m", "property": "electric field gradients and quadrupole couplings", "method": {"name": "r²SCAN+U+rVV10 (U = 2.5 eV on Fe)", "program": "dft", "known_error": "In our tests on 74 crystals, none a known magnet or with a U, 83 quadrupole couplings lay typically 10% from the measured ones, but small ones can be far off, and in four salts with nearly degenerate d orbitals Fe's Mössbauer splittings were mostly 1.6 to 3 times too large."}, "notes": ["The gradients are for atoms at rest. Vzz is the tensor's principal value of largest size. A coupling is the size of eQVzz/h, for the isotope's tabulated quadrupole moment Q (Stone, IAEA, INDC(NDS)-0833, 2021). A site's number counts its element's sites in the structure's order.", "The gradients are those of the magnetic state, whose order, uneven filling of the orbitals or slight distortion can give a site a gradient or an asymmetry that the structure's symmetry forbids. Where it makes a site's atoms differ, the largest is given. An NQR line leaves out the hyperfine field of that order, which would split it.", "The remaining notes are on the crystal's structure and ground state.", "In our tests on five chlorides and bromides, the gap in r²SCAN with a U was up to 1.5 eV too narrow.", "r²SCAN+U+rVV10 can choose the wrong magnetic order, or give one to a crystal that really has none.", "With a U, an order of the d orbitals can distort a crystal far more than it really does."], "caution": "Some of these results are doubtful; see the notes after them.", "values": {"sites": {"Ca": {"Vzz_1e21_V_per_m2": 1.17, "asymmetry": 0.18, "isotope": "43Ca", "quadrupole_coupling_size_MHz": 1.15, "highest_NQR_line_MHz": 0.247}, "Fe": {"Vzz_1e21_V_per_m2": 20.3, "asymmetry": 0.09}, "Cl1": {"Vzz_1e21_V_per_m2": -4.58, "asymmetry": 0.94, "Vzz_axis": "towards a neighbouring Ca", "isotope": "35Cl", "quadrupole_coupling_size_MHz": 9.05, "highest_NQR_line_MHz": 5.15}, "Cl2": {"Vzz_1e21_V_per_m2": 4.11, "asymmetry": 0.85, "Vzz_axis": "at 33° to its shortest bond (to Fe)", "isotope": "35Cl", "quadrupole_coupling_size_MHz": 8.11, "highest_NQR_line_MHz": 4.52}}}, "structure": {"cell": {"a": 6.492, "b": 11.108, "c": 5.892, "beta": 90.05}, "sites": [["Ca", "2a", 0, 0, 0], ["Fe", "4g", 0, 0.3325, 0], ["Cl", "4i", 0.3575, 0, 0.7621], ["Cl", "8j", 0.1764, 0.1802, 0.2387]], "relaxed_in": "r²SCAN+U+rVV10 (U = 2.5 eV on Fe)", "starting_structure": "a calculated one, made by putting other elements into a structure from the Materials Project or the Crystallography Open Database and relaxing it with the learned potential PET-OMat"}, "ground_state": {"method": "r²SCAN+U+rVV10", "program": "dft", "energy_above_hull_meV_per_atom": 29, "magnetic_order": "antiferromagnetic", "kind_of_order_is_decided_in_this_method": false}, "notes_on_the_results": {"notes": ["By Löwdin's projections, Cl1's p orbital along the axis of Vzz holds 1.89 electrons, and the two across it 1.84 each on average; Cl2's p orbital along the axis of Vzz holds 1.83 electrons, and the two across it 1.87 each on average. These counts move charge from anions to cations, so they compare only between sites with like neighbours, and to about 0.03 electron. In our tests an imbalance of under 0.2 electron followed the gradient poorly.", "Where the asymmetry is near 1, Vzz's sign and axis say little.", "The remaining notes are on the crystal's structure and ground state.", "The crystal's relaxation began in space group P-31m with 9 atoms in the primitive cell, and didn't keep that symmetry.", "The magnetic order is undecided, since the lowest states are too close to rank with confidence.", "The gap depends on the order: in r²SCAN+U+rVV10 and on the same k-points, another state, with a net moment of 8.0 μB per formula unit, has a gap that is 0.08 eV narrower.", "The electrons with a U may settle in several states, and this is the lowest that a search found in this cell."]}, "run_times": {"this_property": ["r²SCAN+U+rVV10 single point with electric field gradients (18 atoms, 96 k-points, spin-polarised): 45 s on 16 vCPUs (Intel Xeon).", "r²SCAN+U+rVV10 single point (18 atoms, 96 k-points, spin-polarised): 46 s on 16 vCPUs (Intel Xeon).", "Together these used 24 vCPU-minutes."]}}